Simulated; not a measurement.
{"formula": "Ag3SeF8", "space_group": "C222", "property": "relaxed structure and formation energy", "method": {"name": "r²SCAN", "program": "dft", "known_error": "On oxides and halides in our tests, it missed measured formation enthalpies by 0.07 eV per atom and volumes by 1% on average. Its competing phases and elements may have used one too. Put on one zero, their energies agreed within 0.13 meV per atom in nine of ten, but about one magnetic run in fifty ended in another state."}, "notes": ["A learned potential took the relaxation's first steps, and DFT finished it. No distortion of lower symmetry was looked for, except any that an order of spins or orbitals brings, so the crystal may be unstable against one.", "The hull is built from a list of measured and predicted phases of these elements, in the same method. Most of those were relaxed by a learned potential and then loosely by DFT, which in a few left the potential's cell as it was.", "In our tests the cohesive energies of 22 transition metals missed by 0.4 eV per atom on average, and a compound carries its elements' errors in proportion.", "The states at the Fermi level are averaged over about 0.1 eV.", "A label such as Ag1 counts that element's sites, in the structure's order.", "The formation energy is relative to fcc Ag, trigonal Se and F₂ molecules.", "Our list of phases has no other structure of this formula, so none was compared.", "Without a U, r²SCAN can turn an insulating oxide or halide with moments into a metal.", "r²SCAN can give a metal moments that are too large, or that the real one lacks, and can choose the wrong order."], "caution": "Some of these results are doubtful; see the notes after them.", "structure": {"cell": {"a": 5.577, "b": 10.938, "c": 6.91}, "sites": [["Ag", "2a", 0, 0, 0], ["Ag", "4k", 0.25, 0.25, 0.7607], ["Se", "2d", 0, 0, 0.5], ["F", "4g", 0, 0.1954, 0], ["F", "4h", 0, 0.1817, 0.5], ["F", "8l", 0.2373, 0.0118, 0.7028]], "relaxed_in": "r²SCAN", "before_relaxation": {"source": "a calculated one from the Alexandria database", "space_group": "C222", "cell": {"a": 5.674, "b": 11.186, "c": 6.994}, "sites": [["Ag", "2a", 0, 0, 0], ["Ag", "4k", 0.25, 0.25, 0.7608], ["Se", "2d", 0, 0, 0.5], ["F", "4g", 0, 0.1954, 0], ["F", "4h", 0, 0.1802, 0.5], ["F", "8l", 0.2368, 0.0123, 0.7015]]}}, "values": {"formation_energy_eV_per_atom": -1.364, "energy_above_hull_meV_per_atom": 112, "cohesive_energy_eV_per_atom": 2.88, "band_gap_eV": 0.0, "states_at_fermi_level_per_eV_per_atom": 0.5, "unenhanced_sommerfeld_coefficient_mJ_per_K2_per_mol_of_atoms": 1.17, "density_g_per_cm3": 4.37, "volume_Å3_per_atom": 17.56, "magnetic_order": "antiferromagnetic", "kind_of_order_is_decided_in_this_method": false, "net_moment_μB_per_formula_unit": 0.0, "dimensions_of_bonding": 3, "is_polar": false, "nearest_neighbours_Å": {"Se–F": 1.93, "Ag–F": 2.14}, "neighbours": {"Ag1": "6 F (2 at 2.14 and 4 at 2.45 Å, the nearest two 180° apart)", "Ag2": "6 F (2 at 2.24, 2 at 2.40 and 2 at 2.64 Å)", "Se": "6 F (4 at 1.93 and 2 at 1.99 Å) [SeF₆ octahedron, angles 86 to 94°]", "F1": "3 Ag (1 at 2.14 and 2 at 2.24 Å)", "F2": "1 Se at 1.99 Å and 2 Ag at 2.40 Å", "F3": "1 Se at 1.93 Å and 2 Ag at 2.45 and 2.64 Å"}, "shortest_distances_of_other_pairs_Å": {"Ag–Ag": 3.49}, "lowest_mixture_of_other_formulas": [{"formula": "AgSeF5", "space_group": "Pnma", "share_of_atoms": 0.5, "formation_energy_eV_per_atom": -1.623, "structure_is_by_analogy": true}, {"formula": "Ag3F4", "space_group": "I-42d", "share_of_atoms": 0.417, "formation_energy_eV_per_atom": -1.241, "structure_is_by_analogy": true}, {"formula": "SeF6", "space_group": "R-3", "share_of_atoms": 0.083, "formation_energy_eV_per_atom": -1.76, "structure_is_by_analogy": true}], "energy_above_that_mixture_meV_per_atom": 112}, "notes_on_the_results": {"notes": ["Through its 6 F, Ag1 shares edges with 4 Ag and 2 Se. Through its 6 F, Ag2 shares edges with 2 Ag and 2 Se, and corners with 4 Ag (Ag–F–Ag 144 to 149°). Through its 6 F, Se shares edges with 6 Ag.", "The magnetic order is undecided, since the lowest states are too close to rank with confidence.", "Any gap is under 0.05 eV. Its Fermi level lies about 0.2 eV below a gap of about 2.8 eV, with 2 holes between them for every 24 atoms."]}, "run_times": {"relaxation_and_ground_state": ["The learned potential PET-MAD, first guess at the structure, which DFT may not use (12 atoms): 13 s on 4 vCPUs (AMD EPYC).", "r²SCAN single point, 4 runs (12 atoms): from 13 s (144 k-points, light settings) to 25 s (144 k-points, spin-polarised, light settings) on 4 vCPUs (AMD EPYC), summing to 86 s.", "r²SCAN single point, 10 runs (spin-polarised): from 17 s (24 atoms, 72 k-points, light settings) to 41 s (24 atoms, 240 k-points) on 16 vCPUs (AMD EPYC), summing to 3.9 min.", "r²SCAN relaxation (12 atoms, 240 k-points, spin-polarised, 7 steps): 48 s on 16 vCPUs (AMD EPYC).", "r²SCAN single point with band energies (24 atoms, 240 k-points, bands at 112 k-points, spin-polarised): 87 s on 16 vCPUs (AMD EPYC).", "Together these used 1.7 vCPU-hours."]}}